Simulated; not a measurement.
{"formula": "La3Pd4In2", "space_group": "C2/m", "property": "orbital make-up of the electronic states", "method": {"name": "r²SCAN, with Löwdin's projections of the states", "program": "our DFT code", "known_error": "In our tests on 61 crystals, our DFT code and VASP agreed within 0.05 eV on a centre and 1 point on a share nine times in ten, but another choice of orbitals often changes a share by 10 to 60% of itself, and typically moves a centre by 0.1 eV, or by 0.3 for an early metal's d and 0.7 for a metal's p."}, "notes": ["Our DFT code projects the states on free atoms' orbitals, made orthogonal by Löwdin's method, and our own script averages over energy, so counts and shares are approximate.", "A shell's centre is the mean energy of the middle 80% of its filled states, over all its element's atoms, and its marks are the means around their 10% and 90% points. Its count includes its share of the bonds, so a formally empty shell has one too.", "Energies are from the Fermi level, and states are counted down to −12 eV, or −17 for La 5d, In 5s and In 5p. A shell may have gaps between its marks, so its centre is a mean and needn't be a level. Weight in a distant band can pull a mark far out, and the centre too.", "Densities of states are of both spins, and are converged to about 5%, except beside narrow peaks and in dips. Those at the Fermi level are averaged over about 0.1 eV, so beside a steep edge they take in its tail.", "The rest of the states lies in shells that aren't named, such as most elements' outer s, or in no orbital, as between the atoms. Most metals' empty p shells aren't projected on, so their neighbours' counts and shares take in part of that weight.", "The d shell of La is wide enough to take in part of the neighbours' states, so its weight in the filled states and at the Fermi level can be too high.", "The f shell of La is empty in the free atom, so its count is mixed in from other states, and its weight in the filled states and at the Fermi level depends much on the projection.", "These states are calculated without spin–orbit coupling, which would split In 5p."], "values": {"filled_shells": {"La 5d": {"electrons_per_atom": 2.0, "centre_eV": -2.22, "lower_mark_eV": -5.0, "upper_mark_eV": -0.3}, "La 4f": {"electrons_per_atom": 0.2, "centre_eV": -2.06, "lower_mark_eV": -3.9, "upper_mark_eV": -0.2}, "Pd 4d": {"electrons_per_atom": 9.3, "centre_eV": -3.23, "lower_mark_eV": -4.2, "upper_mark_eV": -2.2}, "In 5s": {"electrons_per_atom": 1.2, "centre_eV": -5.92, "lower_mark_eV": -7.0, "upper_mark_eV": -1.9}, "In 5p": {"electrons_per_atom": 2.1, "centre_eV": -2.21, "lower_mark_eV": -4.4, "upper_mark_eV": -0.3}}, "states_at_the_fermi_level_per_eV_per_atom": 0.63, "mean_states_per_eV_per_atom_in_ranges_from_the_fermi_level": {"−1.5 to 0 eV": 0.54, "−0.3 to 0 eV": 0.64, "0 to 0.3 eV": 0.69, "0 to 1.5 eV": 0.77}, "shares_at_the_fermi_level_percent": {"La 5d": 43, "In 5p": 25, "Pd 4d": 15, "La 4f": 4, "In 5s": 1, "the rest": 11}, "states_at_the_fermi_level_per_eV_per_atom_of_its_element": {"La 5d": 0.81, "La 4f": 0.085, "Pd 4d": 0.22, "In 5s": 0.034, "In 5p": 0.71}}, "structure": {"cell": {"a": 10.278, "b": 4.669, "c": 8.974, "beta": 94.65}, "sites": [["La", "2a", 0, 0, 0], ["La", "4i", 0.3731, 0, 0.6117], ["Pd", "4i", 0.0821, 0, 0.6325], ["Pd", "4i", 0.2769, 0, 0.9104], ["In", "4i", 0.3231, 0, 0.2166]], "relaxed_in": "r²SCAN", "starting_structure": "a calculated one from the Alexandria database"}, "ground_state": {"method": "r²SCAN", "program": "our DFT code", "energy_above_hull_meV_per_atom": 53, "magnetic_order": "none"}, "notes_on_the_results": {"notes": ["Within 1.5 eV of the Fermi level the density of states, per eV and atom and averaged over about 0.1 eV, is highest (1.21) at the upper end of that range. Within 1.5 eV of the Fermi level it is lowest (0.40) at −1.30 eV."]}, "run_times": {"this_property": ["Our DFT code, r²SCAN single point with density of states (9 atoms, 324 k-points, 2,048-point k-mesh for the density of states): 44 s on 16 vCPUs (AMD EPYC)."]}}